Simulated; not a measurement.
{"formula": "InGaCl4", "space_group": "Pnma", "property": "electric field gradients and quadrupole couplings", "method": {"name": "r²SCAN+rVV10", "program": "dft", "known_error": "In our tests on 74 crystals, 83 quadrupole couplings of various elements lay typically 10% from the measured ones, and within 25% four times in five, though small ones can be far off."}, "notes": ["The gradients are for atoms at rest. Vzz is the tensor's principal value of largest size. A coupling is the size of eQVzz/h, for the isotope's tabulated quadrupole moment Q (Stone, IAEA, INDC(NDS)-0833, 2021). A site's number counts its element's sites in the structure's order.", "Spin–orbit coupling is left out, which can move the gradients at and beside In. In our tests it moved some heavy elements' by next to nothing, and Bi's in Bi₂Se₃ by over half.", "The remaining notes are on the crystal's structure and ground state.", "The gap of a halide in r²SCAN+rVV10 is typically 25 to 35% too narrow, by our tests."], "values": {"sites": {"In": {"Vzz_1e21_V_per_m2": -3.43, "asymmetry": 0.13, "isotope": "115In", "quadrupole_coupling_size_MHz": 64.0, "highest_NQR_line_MHz": 10.7}, "Ga": {"Vzz_1e21_V_per_m2": -0.97, "asymmetry": 0.2, "isotope": "69Ga", "quadrupole_coupling_size_MHz": 4.01, "highest_NQR_line_MHz": 2.02}, "Cl1": {"Vzz_1e21_V_per_m2": 15.9, "asymmetry": 0.18, "Vzz_axis": "towards a neighbouring Ga", "isotope": "35Cl", "quadrupole_coupling_size_MHz": 31.4, "highest_NQR_line_MHz": 15.8}, "Cl2": {"Vzz_1e21_V_per_m2": 18.3, "asymmetry": 0.0, "Vzz_axis": "towards a neighbouring Ga", "isotope": "35Cl", "quadrupole_coupling_size_MHz": 36.2, "highest_NQR_line_MHz": 18.1}, "Cl3": {"Vzz_1e21_V_per_m2": 15.4, "asymmetry": 0.2, "Vzz_axis": "towards a neighbouring Ga", "isotope": "35Cl", "quadrupole_coupling_size_MHz": 30.5, "highest_NQR_line_MHz": 15.3}}}, "structure": {"cell": {"a": 10.502, "b": 6.974, "c": 9.312}, "sites": [["In", "4c", 0.2034, 0.25, 0.2271], ["Ga", "4c", 0.066, 0.25, 0.6861], ["Cl", "4c", 0.2443, 0.25, 0.5659], ["Cl", "4c", 0.3984, 0.25, 0.9509], ["Cl", "8d", 0.0653, 0.5015, 0.826]], "relaxed_in": "r²SCAN+rVV10", "starting_structure": "a calculated one from the Materials Cloud three-dimensional crystals database, as copied in the data set Massive Atomic Diversity"}, "ground_state": {"method": "r²SCAN+rVV10", "program": "dft", "energy_above_hull_meV_per_atom": 0, "magnetic_order": "none"}, "notes_on_the_results": {"notes": ["By Löwdin's projections, Cl1's p orbital along the axis of Vzz holds 1.62 electrons, and the two across it 1.88 each on average; Cl2's p orbital along the axis of Vzz holds 1.60 electrons, and the two across it 1.91 each on average; Cl3's p orbital along the axis of Vzz holds 1.62 electrons, and the two across it 1.88 each on average. These counts move charge from anions to cations, so they compare only between sites with like neighbours, and to about 0.03 electron. In our tests such counts followed large changes of a gradient, but not always those of about 10%."]}, "run_times": {"this_property": ["r²SCAN+rVV10 single point with electric field gradients (24 atoms, 60 k-points): 20 s on 16 vCPUs (AMD EPYC).", "r²SCAN+rVV10 single point (24 atoms, 60 k-points): 43 s on 16 vCPUs (AMD EPYC).", "Together these used 17 vCPU-minutes."]}}